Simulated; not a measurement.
{"formula": "CsMgAsS3", "space_group": "P2_1/m", "property": "relaxed structure and formation energy", "method": {"name": "r²SCAN+rVV10", "program": "dft", "known_error": "On layered crystals in our tests, it missed measured formation enthalpies by 0.08 eV per atom and volumes by 1.9% on average. Its competing phases and elements may have used any of our builds. Put on one zero, their energies agreed within 0.13 meV per atom in nine of ten, but about one magnetic run in fifty ended in another state."}, "notes": ["The hull is built from a list of measured and predicted phases of these elements, in the same method. Most of those were relaxed by a learned potential and then loosely by DFT, which in a few left the potential's cell as it was.", "A label such as S1 counts that element's sites, in the structure's order.", "The formation energy is relative to bcc Cs, hcp Mg, grey As and orthorhombic S₈.", "Our list of phases has no other structure of this formula, so none was compared.", "The gap in r²SCAN+rVV10 is typically 20 to 30% too narrow, by our tests."], "structure": {"cell": {"a": 8.985, "b": 3.944, "c": 10.088, "beta": 112.29}, "sites": [["Cs", "2e", 0.2234, 0.25, 0.2507], ["As", "2e", 0.6643, 0.25, 0.1085], ["Mg", "2e", 0.1025, 0.25, 0.6174], ["S", "2e", 0.1442, 0.25, 0.8747], ["S", "2e", 0.5369, 0.25, 0.8703], ["S", "2e", 0.8079, 0.25, 0.4692]], "relaxed_in": "r²SCAN+rVV10", "before_relaxation": {"source": "a guess, made by putting other elements into a known structure and scaling its cell", "space_group": "P2_1/m", "cell": {"a": 9.338, "b": 4.092, "c": 9.827, "beta": 109.59}, "sites": [["Cs", "2e", 0.2066, 0.25, 0.2379], ["As", "2e", 0.6636, 0.25, 0.1285], ["Mg", "2e", 0.0895, 0.25, 0.6106], ["S", "2e", 0.1309, 0.25, 0.8668], ["S", "2e", 0.5365, 0.25, 0.8474], ["S", "2e", 0.8143, 0.25, 0.4664]]}}, "values": {"formation_energy_eV_per_atom": -0.99, "energy_above_hull_meV_per_atom": 124, "cohesive_energy_eV_per_atom": 3.47, "band_gap_eV": 1.53, "gap_is_direct": false, "least_direct_gap_eV": 1.96, "density_g_per_cm3": 3.3, "volume_Å3_per_atom": 27.56, "magnetic_order": "none", "dimensions_of_bonding": 2, "is_polar": false, "nearest_neighbours_Å": {"As–S": 2.24, "Mg–S": 2.42, "Cs–S": 3.47}, "neighbours": {"Cs": "7 S at 3.47 to 3.64 Å", "As": "3 S (1 at 2.24 and 2 at 2.58 Å) [AsS₃ trigonal pyramid]", "Mg": "4 S (2 at 2.42, 1 at 2.48 and 1 at 2.50 Å) [MgS₄ tetrahedron, angles 102 to 116°]", "S1": "1 Mg at 2.48 Å, 2 As at 2.58 Å and 3 Cs (1 at 3.59 and 2 at 3.64 Å)", "S2": "1 As at 2.24 Å and 2 Cs at 3.47 Å", "S3": "3 Mg (2 at 2.42 and 1 at 2.50 Å) and 2 Cs at 3.54 Å"}, "shortest_distances_of_other_pairs_Å": {"Mg–Mg": 3.1, "Cs–Cs": 3.94}, "lowest_mixture_of_other_formulas": [{"formula": "CsAsS2", "space_group": "P2_1/c", "share_of_atoms": 0.667, "formation_energy_eV_per_atom": -0.822, "structure_is_by_analogy": true}, {"formula": "MgS", "space_group": "Fm-3m", "share_of_atoms": 0.333, "formation_energy_eV_per_atom": -1.699, "structure_is_from": "the Materials Project"}], "energy_above_that_mixture_meV_per_atom": 124}, "notes_on_the_results": {"notes": ["DFT reaches this structure both by itself and after a learned potential has taken the relaxation's first steps. No distortion of lower symmetry was looked for, except any that an order of spins or orbitals brings, so the crystal may be unstable against one.", "Through its 3 S, As shares corners with 2 As (As–S–As 100°) and 2 Mg. Through its 4 S, Mg shares edges with 2 Mg, and corners with 2 As and 2 Mg (Mg–S–Mg 109°). That count leaves out Cs.", "The strongest bonds, judged by their lengths, form layers, and the shortest contact between those is As–S at 2.74 Å.", "No moments survive from a start with parallel spins.", "The band gap is indirect, from a point near k = (0, 0.22, 0.09) to the zone-boundary point k = (0.5, 0, 0). The least direct gap lies at the zone-boundary point k = (0.5, 0, 0). Here k is in the reciprocal axes of the conventional cell."]}, "run_times": {"relaxation_and_ground_state": ["The learned potential PET-MAD, first guess at the structure, which DFT may not use (12 atoms): 22 s on 4 vCPUs (Intel Xeon).", "r²SCAN+rVV10 single point, 2 runs (12 atoms, spin-polarised): 8 s (32 k-points) and 20 s (24 k-points) on 4 vCPUs.", "r²SCAN+rVV10 relaxation, 4 runs (12 atoms): from 10 s (120 k-points, 2 steps) to 14 s (24 k-points, 5 steps) on 16 vCPUs (Intel Xeon), summing to 51 s.", "r²SCAN+rVV10 single point with band energies, 2 runs (12 atoms, 32 k-points): 3 s (bands at 36 k-points) and 11 s (bands at 86 k-points) on 16 vCPUs.", "r²SCAN+rVV10 single point with band energies (12 atoms, 32 k-points, bands at 15 k-points): 18 s on 4 vCPUs (Intel Xeon).", "Together these used 22 vCPU-minutes."]}}